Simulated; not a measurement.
{"formula": "MgSb4Se7", "space_group": "P-3m1", "property": "large polarons", "method": {"name": "r²SCAN+rVV10, by Fröhlich's model and Feynman's solution of it, from the band masses, the Born charges and the vibrations at Γ, with the response to a field in r²SCAN", "program": "dft", "known_error": "In our tests on six simple semiconductors and halides, the electrons' coupling lay within 20% of the value that follows from measurements in five (listed by Devreese, arXiv:cond-mat/0004497) and was half of it in CuCl (whose measured phonon we took from memory), and holes, edges of d or f bands and compounds of Pb, Bi or Po weren't tested."}, "notes": ["Spin–orbit coupling is left out. Where an edge is made of the levels of Sb or Se, other than s levels, it can change that carrier's mass severalfold, and the other values change with the mass.", "Masses are in electron masses, at the polar phonons' energy from each band edge, and α is the Fröhlich coupling. The model leaves out short-range forces, which can trap a carrier whatever its α.", "The remaining notes are on the crystal's structure and ground state.", "The ground state's two gaps alone don't show whether spin–orbit coupling has inverted the bands.", "With spin–orbit coupling a gap in r²SCAN+rVV10 is usually too narrow, unless the bands are inverted, so it needn't be nearer the real one than the gap without."], "caution": "Some of these results are doubtful; see the notes after them.", "structure": {"cell": {"a": 4.014, "c": 22.511}, "sites": [["Mg", "1a", 0, 0, 0], ["Sb", "2d", "1/3", "2/3", 0.1526], ["Sb", "2d", "1/3", "2/3", 0.4164], ["Se", "1b", 0, 0, 0.5], ["Se", "2c", 0, 0, 0.2204], ["Se", "2d", "1/3", "2/3", 0.6525], ["Se", "2d", "1/3", "2/3", 0.934]], "relaxed_in": "r²SCAN+rVV10", "starting_structure": "a calculated one from the Alexandria database"}, "values": {"electron_frohlich_coupling": 0.509, "electron_polaron_binding_meV": 11, "electron_polaron_mass_m_e": 0.2, "hole_frohlich_coupling": 0.648, "hole_polaron_binding_meV": 14, "hole_polaron_mass_m_e": 0.34, "mean_longitudinal_polar_phonon_meV": 21}, "ground_state": {"method": "r²SCAN+rVV10", "program": "dft", "energy_above_hull_meV_per_atom": 24, "magnetic_order": "none"}, "notes_on_the_results": {"notes": ["ε∞ is 17.13 and ε₀ is 86.8, and 1/ε∞ − 1/ε₀, as a mean over directions, is 0.0450. The longitudinal polar modes that screen most lie between 14 and 27 meV.", "Electrons, at Γ: the conductivity mass is 0.18, and α uses ⟨√m⟩² = 0.19. Summed over the polar modes, α is 0.51, and with a mean phonon of 21 meV the length √(ħ/2mω) is 31.5 Å. The polaron is bound by 10.5 meV, and its mass is 0.20.", "Holes, at Γ: the conductivity mass is 0.30, and α uses ⟨√m⟩² = 0.31. Summed over the polar modes, α is 0.65, and with a mean phonon of 21 meV the length √(ħ/2mω) is 24.3 Å. The polaron is bound by 13.6 meV, and its mass is 0.34.", "The lowest vibration at Γ, at 17 cm⁻¹, is too near zero to tell whether the crystal would distort.", "With so narrow a calculated gap, ε∞ and a light band's mass can be far off, and the polarons' values with them.", "Spin–orbit coupling may invert the bands, and these values, which leave it out, could then be far off.", "The remaining notes are on the crystal's structure and ground state.", "In r²SCAN+rVV10, a gap as narrow as this crystal's is often half the real one, or less."]}, "run_times": {"this_property": ["r²SCAN+rVV10 finite-difference Γ-point phonons with their ground state, 2 runs (12 atoms): 2.5 min (162 k-points) and 6.5 min (576 k-points) on 16 vCPUs (Intel Xeon).", "r²SCAN DFPT permittivity and Born charges with their ground state (12 atoms, 162 k-points, further k-points of its own for the field's response): 87 s on 16 vCPUs (Intel Xeon).", "r²SCAN+rVV10 single point with band energies (12 atoms, 144 k-points, bands at 56 k-points): 51 s on 16 vCPUs (Intel Xeon).", "Together these used 3.0 vCPU-hours."]}}